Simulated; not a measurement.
{"formula": "KBi2", "space_group": "Fd-3m", "property": "phonon spectrum", "method": {"name": "harmonic phonons by finite displacements in r²SCAN+rVV10", "program": "The DFT code for the forces and phonopy 4.13 for the interpolation, with our own scripts for the force constants and sums", "known_error": "In our tests on crystals that r²SCAN makes metals without moments, the entropy at 298 K was typically 2% from the measured one and at worst 13% too low (13 crystals), the highest optical frequency at Γ, without any longitudinal shift, typically 4% and at worst 14% (14), and the zone's boundary wasn't tested."}, "notes": ["The force constants are from frozen waves at 3 distinct wavevectors, on a superlattice that is at least 13 Å across.", "The electrons are smeared by 0.15 eV, which weakens any anomaly that comes from the Fermi surface.", "The sums over the modes are given whether or not the crystal survives to each temperature, and leave out anharmonicity, thermal expansion and the electrons' part.", "The k-points can move a metal's low modes far: in our tests a denser mesh raised one by half in one metal, and made a large imaginary one real in another.", "An instability that the Fermi surface causes between the calculated wavevectors could be missed, as could a weak one to a uniform strain.", "The Debye temperature is that of a Debye spectrum with the same mean frequency, and can lie far from the usual one, which rests on the sound waves.", "The dispersion's lines are in the reciprocal axes of the conventional cell, and run from Γ up to the wave that doubles the primitive cell. A point with * is interpolated, which is least sure for the lowest branches, and can make a real mode imaginary.", "The vibrations are calculated without spin–orbit coupling, which can shift them with such heavy atoms."], "caution": "The crystal's structure or ground state is in some doubt; see the notes after the results.", "structure": {"origin_choice": 2, "cell": {"a": 9.459}, "sites": [["K", "8a", 0.125, 0.125, 0.125], ["Bi", "16d", 0.5, 0.5, 0.5]], "relaxed_in": "r²SCAN+rVV10", "starting_structure": "a calculated one from the Materials Project"}, "values": {"has_imaginary_modes": false, "highest_frequency_cm-1": 109, "optical_frequencies_at_gamma_cm-1": [36, 36, 36, 52, 52, 60, 60, 60, 91, 91, 91, 95, 100, 100, 100], "frequencies_at_zone_boundary_cm-1": {"L": [27, 27, 34, 47, 47, 48, 48, 52, 71, 71, 85, 86, 86, 88, 93, 97, 106, 106], "X": [31, 31, 46, 46, 51, 51, 56, 56, 76, 76, 81, 81, 85, 85, 97, 97, 109, 109]}, "dispersion_cm-1": {"(ζ, 0, 0)": {"ζ = 0": [0, 0, 0, 36, 36, 36, 52, 52, 60, 60, 60, 91, 91, 91, 95, 100, 100, 100], "ζ = 1/4*": [14, 14, 25, 38, 38, 39, 51, 53, 62, 62, 62, 89, 89, 90, 95, 101, 102, 102], "ζ = 1/2*": [24, 24, 41, 41, 43, 45, 50, 55, 68, 69, 69, 84, 84, 89, 94, 102, 106, 106], "ζ = 3/4*": [30, 30, 44, 44, 50, 51, 52, 57, 75, 75, 77, 81, 81, 91, 91, 102, 108, 108], "ζ = 1": [31, 31, 46, 46, 51, 51, 56, 56, 76, 76, 81, 81, 85, 85, 97, 97, 109, 109]}, "(ζ, ζ, 0)": {"ζ = 0": [0, 0, 0, 36, 36, 36, 52, 52, 60, 60, 60, 91, 91, 91, 95, 100, 100, 100], "ζ = 1/4*": [16, 20, 33, 37, 39, 42, 51, 53, 62, 64, 67, 87, 87, 90, 96, 102, 102, 103], "ζ = 1/2*": [28, 37, 41, 44, 45, 51, 52, 52, 67, 70, 81, 82, 87, 88, 95, 101, 105, 106], "ζ = 3/4*": [31, 44, 46, 47, 49, 50, 53, 54, 73, 73, 79, 83, 86, 91, 95, 98, 107, 109], "ζ = 1": [31, 31, 46, 46, 51, 51, 56, 56, 76, 76, 81, 81, 85, 85, 97, 97, 109, 109]}, "(ζ, ζ, ζ)": {"ζ = 0": [0, 0, 0, 36, 36, 36, 52, 52, 60, 60, 60, 91, 91, 91, 95, 100, 100, 100], "ζ = 1/8*": [11, 11, 23, 36, 38, 38, 52, 52, 61, 61, 63, 89, 90, 90, 96, 101, 101, 101], "ζ = 1/4*": [19, 19, 35, 41, 43, 43, 51, 51, 65, 65, 71, 85, 88, 88, 96, 102, 103, 103], "ζ = 3/8*": [25, 25, 34, 45, 45, 50, 50, 50, 69, 69, 80, 85, 87, 87, 95, 100, 105, 105], "ζ = 1/2": [27, 27, 34, 47, 47, 48, 48, 52, 71, 71, 85, 86, 86, 88, 93, 97, 106, 106]}}, "density_of_states": {"bin_width_cm-1": 10, "percent_of_modes": [0, 1, 4, 9, 17, 14, 5, 10, 17, 11, 14]}, "mean_frequency_cm-1": 68, "mean_frequency_by_element_cm-1": {"K": 92, "Bi": 57}, "debye_temperature_of_the_mean_frequency_K": 131, "widest_gap_cm-1": 0, "zero_point_energy_meV_per_atom": 12.7, "vibrational_free_energy_meV_per_atom": {"50 K": 10, "100 K": -1, "200 K": -40, "298 K": -91, "600 K": -293, "1000 K": -620}, "vibrational_entropy_J_per_K_mol_atoms": {"50 K": 14.0, "100 K": 28.4, "200 K": 44.9, "298 K": 54.7, "600 K": 72.1, "1000 K": 84.8}, "isochoric_heat_capacity_J_per_K_mol_atoms": {"50 K": 18.0, "100 K": 22.8, "200 K": 24.4, "298 K": 24.7, "600 K": 24.9, "1000 K": 24.9}, "isochoric_specific_heat_at_298_K_J_per_g_K": 0.162, "mean_on_site_force_constant_N_per_m": {"K": 20, "Bi": 45}, "rms_displacement_along_one_axis_at_298_K_Å": {"K": 0.168, "Bi": 0.131}, "rms_displacement_along_one_axis_at_0_K_Å": {"K": 0.071, "Bi": 0.041}}, "measured": ["Measured: Debye temperature 123.4 K (single crystal, calorimetric, low-temperature specific heat)."], "ground_state": {"method": "r²SCAN+rVV10", "program": "dft", "energy_above_hull_meV_per_atom": 0, "magnetic_order": "none"}, "notes_on_the_results": {"notes": ["The zone's boundary is listed only where a wave doubles the cell. The softest mode there has 99% of its kinetic energy on Bi, and moves the atoms mostly across the wavevector. Bi moves furthest.", "The spectrum has no gap wider than 6 cm⁻¹.", "The remaining notes are on the crystal's structure and ground state.", "Learned potentials relaxed some other structures of this formula and put them higher, and DFT didn't calculate them, so one may still be lower."]}, "run_times": {"this_property": ["r²SCAN+rVV10 single point (6 atoms, 8×8×8 k-mesh): 7 s on 4 vCPUs (AMD EPYC).", "r²SCAN+rVV10 single point, 7 runs: from 23 s to 67 s (both of those: 12 atoms, 256 k-points) on 16 vCPUs, summing to 4.8 min.", "phonopy, phonon spectrum and thermal properties from given force constants (6 atoms): 1 s on 4 vCPUs (AMD EPYC).", "phonopy, phonon density of states from given force constants (6 atoms): 1 s on 4 vCPUs (AMD EPYC).", "phonopy, phonon dispersion from given force constants (6 atoms): 1 s on 4 vCPUs (AMD EPYC).", "Together these used 78 vCPU-minutes."]}}